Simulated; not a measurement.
{"formula": "CaMgSi2O6", "space_group": "C2/c", "property": "the elastic constants, and the bulk, shear and Young's moduli", "method": {"name": "small strains, starting from the crystal as relaxed in PBEsol", "program": "our DFT code", "run_in": "PBEsol", "as_run": ["Our DFT code strained the relaxed crystal, in PBEsol."], "by_quantity": ["bulk modulus: PBEsol, Hill's mean"], "in_general": "The cell is strained slightly along each independent direction, its atoms are relaxed, and the elastic constants are read from the stresses, in the ground state's own method and magnetic order. The moduli are Hill's means for a dense polycrystal at 0 K. They say how a perfect crystal gives at first, and nothing of when it yields or breaks. Our DFT code, VASP or ABINIT gives the forces and stresses, and our own scripts fit the constants to them. Outside our DFT code they also relax the atoms, and they correct VASP's stress for its cutoff."}, "notes": ["Our DFT code strained the relaxed crystal, in PBEsol."], "values": {"bulk_modulus_in_GPa": 107, "shear_modulus_in_GPa": 67, "Young's_modulus_in_GPa": 166}, "structure": {"cell": {"a": 9.772, "b": 8.898, "c": 5.266, "beta": 106.07}, "sites": [["Ca", "4e", 0, 0.1991, 0.25], ["Mg", "4e", 0, 0.5912, 0.25], ["Si", "8f", 0.2136, 0.0941, 0.7682], ["O", "8f", 0.1149, 0.4113, 0.1429], ["O", "8f", 0.1377, 0.2517, 0.6769], ["O", "8f", 0.1485, 0.0179, 0.0018]], "relaxed_in": "PBEsol", "starting_structure": "a measured one from the Crystallography Open Database"}, "notes_on_the_results": {"notes": ["Elastic constants in GPa (atoms relaxed under strains of about 1%, x along a and y in the plane of a and b): C₁₁ = 200, C₁₂ = 71.8, C₁₃ = 56.9, C₂₂ = 169, C₂₃ = 58.8, C₃₃ = 258, C₄₄ = 75.3, C₅₅ = 52.4, C₆₆ = 70.4, C₁₅ = 21.2, C₂₅ = 13.3, C₃₅ = 22.8, C₄₆ = 6.1.", "A polycrystal, by Hill's mean: bulk modulus 107 GPa, shear modulus 66.8 GPa, Young's modulus 166 GPa, Poisson's ratio 0.24."]}, "run_times": {"this_calculation": ["Our DFT code, PBEsol relaxation in a fixed cell for the elastic constants, 9 runs (20 atoms, 90 k-points): from 5 s (2 steps) to 29 s (7 steps) on 16 vCPUs, summing to 3.0 min."]}}